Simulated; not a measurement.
{"formula": "In2SnS4", "space_group": "Cmcm", "property": "spin–orbit splittings at the band edges", "method": {"name": "r²SCAN with spin–orbit coupling", "program": "dft", "known_error": "In our tests on 11 semiconductors with no atom heavier than tellurium, r²SCAN's split-off energies were typically 5% under the measured ones (in Carrier and Wei, arXiv:cond-mat/0403409), while its gaps are usually too narrow, and its spin splittings have had only one test against measurement (Sakano et al., arXiv:1205.3005)."}, "notes": ["The bands, and so the gap, were made self-consistent with spin–orbit coupling, with no atom moved.", "The crystal has an inversion, which with time reversal keeps every level twofold, so no band's spins are split.", "Coordinates of k are in the reciprocal axes of the conventional cell."], "caution": "The crystal's structure or ground state is in some doubt; see the notes after the results.", "structure": {"cell": {"a": 3.887, "b": 12.636, "c": 12.692}, "sites": [["In", "8f", 0, 0.3586, 0.0647], ["Sn", "4c", 0, 0.0958, 0.25], ["S", "4a", 0, 0, 0], ["S", "4c", 0, 0.447, 0.25], ["S", "8f", 0, 0.2706, 0.6166]], "relaxed_in": "r²SCAN", "starting_structure": "a calculated one from the Alexandria database"}, "values": {"r²SCAN_gap_without_the_coupling_eV": 0.33, "r²SCAN_gap_with_the_coupling_eV": 0.33, "valence_top_at": "near k = (0.23, 0.02, 0)", "conduction_bottom_at": "near k = (0.5, 0, 0)", "valence_spin_splitting_meV": 0, "valence_spin_splitting_coefficient_α_eV_Å": 0, "conduction_spin_splitting_meV": 0, "conduction_spin_splitting_coefficient_α_eV_Å": 0}, "ground_state": {"method": "r²SCAN", "program": "dft", "energy_above_hull_meV_per_atom": 50, "magnetic_order": "none"}, "notes_on_the_results": {"notes": ["Without the coupling, neither edge is a threefold level that lies clear of the other bands, so no split-off energy is given.", "The remaining notes are on the crystal's structure and ground state.", "Another structure of this formula, one built by analogy with a form of PbIn₂S₄, in space group Pnma, lies 28 meV per atom below the crystal.", "In r²SCAN, a gap as narrow as this crystal's is often half the real one, or less."]}, "run_times": {"this_property": ["r²SCAN+SOC single point with band energies (14 atoms, 80 k-points, with a search for the band edges over many further k-points): 18 s on 16 vCPUs (AMD EPYC)."]}}